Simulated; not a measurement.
{"fragment": "SiHF", "formula": "SiHF", "face": "TaSi₂(10-12)", "about": "Part of a network of reactions for the thermal atomic layer deposition of TaSi2 on itself. The slab was cut from the crystal at rev-vdW-DF2's lattice (a = 4.800, c = 6.586 Å), and is 7.6 Å thick, with its lowest 52% of atoms held and Si outermost. In rev-vdW-DF2 it had the lowest surface energy of 24 endings of 6 low-index faces that aren't polar, each in its smallest cell, at chemical potentials midway between those of the film's equilibria with its two neighbouring solids. In rev-vdW-DF2's tests of this slab with Cl, CO and an adatom, a finer k-mesh than the energies' moved an energy of adsorption by up to 0.009 eV (0.6%), a wider cell (where the site was the same) by 0.01 eV (0.7%), and more held layers by 0.06 eV (3.8%), where the percentages are of those energies' mean size.", "method": "Plane-wave PAW DFT. rev-vdW-DF2 made the structures and vibrations, from starts that learned potentials proposed, and r²SCAN+rVV10, optB88-vdW and RPBE are single points on those structures. optB88-vdW is close kin to rev-vdW-DF2, so their agreement shows little, and RPBE has no dispersion, so it binds large fragments too weakly. A star marks what is adsorbed. Each fragment is alone in its cell on a clean face, where a film that grows is crowded and rough. Energies are electronic, with no zero-point energy unless they say so. The slab is Ta27Si60, with its lowest 45 atoms held, in a cell of 1.53 nm² by 22.5 Å, with a dipole correction. Its k-mesh is 2×2 shifted for structures and 3×3 shifted for energies, which are extrapolated from a Gaussian smearing of 0.2 eV. Each energy had a search for lower electronic states. rev-vdW-DF2's also tested for a magnet, and the other methods have spin only where it found one. Free molecules and solids were relaxed in rev-vdW-DF2 too, in cells and meshes of their own, and each method has one cutoff for them and the slab. Atoms count as bonded within 1.22 times the sum of their covalent radii plus 0.1 Å, and hollows of different stacking aren't told apart. Wavenumbers are with the slab held still, so by the reduced mass the stretch of a bond to one of its atoms is too low, by up to about half where that atom is much the lighter.", "search": "The learned potential PET-MAD relaxed 40 starts, which were made by docking it at random sites. It then tried 16 changes to the lowest. Another learned potential relaxed 48 more starts. DFT relaxed 5 of the proposed structures.", "known_errors": ["Against 9 binding energies of H, O and small molecules on Ru, Rh and Ir, derived from measurements, the mean absolute error was 0.33 eV (29% of the mean size) in rev-vdW-DF2, 0.49 (43%) in r²SCAN+rVV10, 0.33 (29%) in optB88-vdW and 0.29 (25%) in RPBE. In rev-vdW-DF2, all of them were too strong. RPBE's error is mostly that of NH₃ and two alkanes, which it binds too weakly or not at all. In rev-vdW-DF2, 7 differences between them of over 0.2 eV (0.61 on average) were 25% off, and 100% had the right sign. So rev-vdW-DF2 missed our pass mark (0.2 eV and 25%, with differences under 50% off and 85% right in sign). Trends between faces are barely tested. No measured case had a halogen, a precursor or a large ligand, or was on Mo or a compound.", "A random 75 early fragments were searched again, about three times as hard and from another seed. In rev-vdW-DF2 that found a state over 0.1 eV lower (3% of a mean formation energy) in 6 of them, by at most 0.8 eV. The larger ones among them had had about 50 to 65 starts on PET-MAD, where later ones have 112."], "first_starts_that_became_something_else_on_PET-MAD": {"SiH* + F*": 4}, "formation_energy_eV": {"reaction": "HF(g) + SiH4(g) → SiHF* + 2 H2(g)", "rev-vdW-DF2": -1.96, "r²SCAN+rVV10": -2.03, "optB88-vdW": -1.92, "RPBE": -1.32, "range": "0.71 eV, 39% of their mean size (0.11 eV without RPBE)", "signs": "agree"}, "in_rev-vdW-DF2": {"bonded": "Si to 1 Si and 2 Ta; H to 1 Ta", "bonds_to_the_slab_Å": {"Si2–Si(s)": [2.42], "Si2–Ta(s)": [2.57, 2.6], "H3–Ta(s)": [1.97]}, "own_bonds_Å": {"F1–Si2": 1.61, "Si2–H3": 1.62}, "bader_charge_e": -0.38, "bader_charges_e": {"F1": -0.86, "Si2": 1.09, "H3": -0.61}, "work_function_eV": {"clean": 4.94, "with_it": 5.02}, "d_band_centre_of_the_bonded_atoms_when_clean_eV": 0.59, "largest_move_of_a_slab_atom_Å": 1.16, "wavenumbers_cm-1": "102 122 188 228 281 515 839 1254 1463", "poses_and_their_eV_above_it_on_the_structures_mesh": [["Si to 1 Si and 2 Ta; H to 1 Ta", 0.0], ["Si to 2 Si and 2 Ta; H to 1 Ta", 0.13], ["Si to 2 Si and 2 Ta; H to 1 Ta", 0.23], ["Si to 1 Si and 1 Ta", 0.41], ["Si to 2 Si and 1 Ta; H to 1 Ta", 0.45]], "structure_Å": "F1 0.00 0.00 2.07; Si2 -0.01 -0.52 0.54; H3 1.23 -1.56 0.52; Ta(s) -1.23 0.28 -1.58; Ta(s) 1.89 -0.86 -1.19; Si(s) -1.66 -2.20 -0.05"}, "notes_on_the_results": {"doubts": ["It moves an atom of the slab by 1.16 Å, so it doesn't simply lie on the face as that was cut."]}, "run_times": ["a search for a fragment's poses with the learned potential PET-MAD (90 atoms): 138 s on 16 vCPUs (AMD EPYC).", "relaxations with a learned potential, and not DFT (90 atoms): 7 s on one shared H100.", "rev-vdW-DF2 relaxation of a slab, 6 runs (87 to 90 atoms): 36 to 103 s each on 16 vCPUs (AMD EPYC).", "rev-vdW-DF2 single point on a slab, with a search for lower electronic states, 3 runs (87 to 90 atoms): 24 to 283 s each on 16 vCPUs (AMD EPYC).", "r²SCAN+rVV10 single point on a slab, with a search for lower electronic states, 2 runs (87 to 90 atoms): 109 to 130 s each on 16 vCPUs (AMD EPYC).", "optB88-vdW single point on a slab, with a search for lower electronic states, 2 runs (87 to 90 atoms): 45 to 62 s each on 16 vCPUs (AMD EPYC).", "RPBE single point on a slab, with a search for lower electronic states, 2 runs (87 to 90 atoms): 39 to 40 s each on 16 vCPUs (AMD EPYC).", "rev-vdW-DF2 force constants of an adsorbate by finite differences in the DFT code (90 atoms): 336 s on 16 vCPUs (AMD EPYC)."]}